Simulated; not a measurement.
{"formula": "Nb6VCr", "space_group": "I4/mmm", "property": "magnetic ground state among collinear orders", "method": {"name": "r²SCAN", "program": "dft", "known_error": "On metals of V to Ni other than oxides and halides in our tests, it told rightly whether a magnet has a net moment or is an antiferromagnet in 82 of 96, made strong magnets' net moments 14% too large on average, and gave moments to 13 of 22 that have no magnetic order. Its competing phases and elements may have used any of our builds. Put on one zero, their energies agreed within 0.13 meV per atom in nine of ten, but about one magnetic run in fifty ended in another state."}, "notes": ["The moments are spins alone, and a site's is that within a sphere whose radius is about 0.4 of its atom's shortest bond.", "A label such as Nb2 counts that element's sites, in the structure's order.", "The polarisation is averaged over about 0.1 eV.", "Moments that are too large can reverse the polarisation's sign, as they do in iron.", "r²SCAN puts the magnetic metals Cr, Fe and Co too low in energy beside many of their compounds, so one that has been made can seem unstable, most of all where that element is among its competing phases.", "In our tests r²SCAN made most magnetic metals' net moments too large, a few by over half. A weak moment can be several times too large, and even a large one may not be real."], "caution": "Some of these results are doubtful; see the notes after them.", "structure": {"cell": {"a": 4.602, "c": 12.761}, "sites": [["Nb", "4e", 0, 0, 0.2496], ["Nb", "8g", 0, 0.5, 0.1204], ["V", "2a", 0, 0, 0], ["Cr", "2b", 0, 0, 0.5]], "relaxed_in": "r²SCAN", "starting_structure": "a calculated one from the Alexandria database"}, "values": {"magnetic_order": "ferrimagnetic", "kind_of_order_is_decided_in_this_method": true, "net_moment_μB_per_formula_unit": 0.1, "magnetisation_T": 0.009, "site_moments_μB": {"Nb2": 0.13, "V": 1.32, "Cr": -2.02}, "spin_polarisation_at_fermi_level_percent": 5, "list_of_orders": [{"order": "the ground state's order (spins opposed in all of the Cr–V pairs at 3.22 Å, none of the V–V pairs at 4.55 Å and all of the Cr–V pairs at 6.47 Å)", "energy_meV_per_magnetic_atom": -10.5}, {"order": "spins opposed in none of the Cr–V pairs at 3.22 Å, none of the V–V pairs at 4.55 Å and all of the Cr–V pairs at 6.47 Å (1.0 μB on V and 1.3 μB on Cr)", "energy_meV_per_magnetic_atom": -6.4}, {"order": "spins opposed in half of the Cr–V pairs at 3.22 Å, none of the V–V pairs at 4.55 Å and half of the Cr–V pairs at 6.47 Å (1.1 to 1.4 μB on Cr)", "energy_meV_per_magnetic_atom": -1.3}, {"order": "parallel spins (1.1 μB on Cr)", "energy_meV_per_magnetic_atom": 0}]}, "ground_state": {"method": "r²SCAN", "program": "dft", "energy_above_hull_meV_per_atom": 89}, "notes_on_the_results": {"notes": ["By their coarse meshes of k-points, the list's energies can be several meV off.", "Spins are opposed in all of the Cr–V pairs at 3.25 Å and in none of the Cr–Cr pairs at 4.60 Å.", "This is the lowest state found from 16 collinear starts. The list's distances and energies, per V or Cr atom, are from rougher runs with fewer k-points, on the structure relaxed from parallel spins. With the two compared states relaxed and with the full k-points, this state lies 16.2 meV per V or Cr atom below parallel spins. The list leaves out further states, from +0.5 up."]}}